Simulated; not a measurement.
{"formula": "Au3InSn", "space_group": "Pmmn", "property": "orbital make-up of the electronic states", "method": {"name": "r²SCAN, with Löwdin's projections of the states", "program": "our DFT code", "known_error": "In our tests on 61 crystals, our DFT code and VASP agreed within 0.05 eV on a centre and 1 point on a share nine times in ten, but another choice of orbitals often changes a share by 10 to 60% of itself, and typically moves a centre by 0.1 eV, or by 0.3 for an early metal's d and 0.7 for a metal's p."}, "notes": ["Our DFT code projects the states on free atoms' orbitals, made orthogonal by Löwdin's method, and our own script averages over energy, so counts and shares are approximate.", "A shell's centre is the mean energy of the middle 80% of its filled states, over all its element's atoms, and its marks are the means around their 10% and 90% points. Its count includes its share of the bonds, so a formally empty shell has one too.", "Energies are from the Fermi level, and states are counted down to −12 eV, or −17 for In 5s, In 5p, Sn 5s and Sn 5p. A shell may have gaps between its marks, so its centre is a mean and needn't be a level. Weight in a distant band can pull a mark far out, and the centre too.", "Densities of states are of both spins, and are converged to about 5%, except beside narrow peaks and in dips. Those at the Fermi level are averaged over about 0.1 eV, so beside a steep edge they take in its tail.", "The rest of the states lies in shells that aren't named, such as most elements' outer s, or in no orbital, as between the atoms. Most metals' empty p shells aren't projected on, so their neighbours' counts and shares take in part of that weight.", "These states are calculated without spin–orbit coupling, which would split Au 5d, In 5p and Sn 5p."], "values": {"filled_shells": {"Au 5d": {"electrons_per_atom": 9.7, "centre_eV": -4.83, "lower_mark_eV": -6.3, "upper_mark_eV": -3.3}, "In 5s": {"electrons_per_atom": 1.3, "centre_eV": -5.7, "lower_mark_eV": -8.7, "upper_mark_eV": -1.0}, "In 5p": {"electrons_per_atom": 2.1, "centre_eV": -4.05, "lower_mark_eV": -7.7, "upper_mark_eV": -0.6}, "Sn 5s": {"electrons_per_atom": 1.7, "centre_eV": -7.06, "lower_mark_eV": -9.7, "upper_mark_eV": -1.7}, "Sn 5p": {"electrons_per_atom": 2.6, "centre_eV": -3.59, "lower_mark_eV": -7.0, "upper_mark_eV": -0.6}}, "states_at_the_fermi_level_per_eV_per_atom": 0.37, "mean_states_per_eV_per_atom_in_ranges_from_the_fermi_level": {"−1.5 to 0 eV": 0.33, "−0.3 to 0 eV": 0.34, "0 to 0.3 eV": 0.38, "0 to 1.5 eV": 0.35}, "shares_at_the_fermi_level_percent": {"Sn 5p": 29, "In 5p": 20, "Au 5d": 17, "In 5s": 9, "Sn 5s": 5, "the rest": 21}, "states_at_the_fermi_level_per_eV_per_atom_of_its_element": {"Au 5d": 0.1, "In 5s": 0.16, "In 5p": 0.37, "Sn 5s": 0.087, "Sn 5p": 0.54}}, "structure": {"origin_choice": 2, "cell": {"a": 3.899, "b": 5.632, "c": 9.681}, "sites": [["Au", "2a", 0.25, 0.25, 0.1194], ["Au", "4e", 0.25, 0.0026, 0.7027], ["In", "2a", 0.25, 0.25, 0.4531], ["Sn", "2b", 0.25, 0.75, 0.0937]], "relaxed_in": "r²SCAN", "starting_structure": "a calculated one from the Alexandria database"}, "ground_state": {"method": "r²SCAN", "program": "our DFT code", "energy_above_hull_meV_per_atom": 26, "magnetic_order": "none"}, "notes_on_the_results": {"notes": ["Within 1.5 eV of the Fermi level the density of states, per eV and atom and averaged over about 0.1 eV, is highest (0.39) at +0.05 eV. Within 1.5 eV of the Fermi level it is lowest (0.31) at −0.30 eV."]}, "run_times": {"this_property": ["Our DFT code, r²SCAN single point with density of states (10 atoms, 252 k-points, 1,428-point k-mesh for the density of states): 27 s on 16 vCPUs (AMD EPYC)."]}}